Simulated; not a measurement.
{"material": "amorphous SiO₂/largely crystalline HfO₂ with an oxide layer of 75% Sr and 25% Ge", "family": "dipole layers between amorphous silica and largely crystalline hafnia", "design": {"dopant": "Ge", "codopant": "Sr", "share": 75}, "added_cations_1e14_per_cm2": {"Ge": 1.81, "Sr": 5.44}, "method": "Learned potentials made this structure. NEP89 quenched the two films, and PET-MAD relaxed them, and then, with every mass set to 25 u, melted the middle of the stack at 5000 K, held it at 3200 K for 4.5 ps, cooled it to 1400 K in 9 ps and then to 100 K, and relaxed it. r²SCAN at 500 eV (PAW, Γ point, dipole correction) then relaxed it for up to 12 steps, towards 0.12 eV/Å. Atoms tagged 0 stayed where the potentials put them, and those tagged 2 moved as one body. The undoped stacks' and crystalline oxides' values were calculated beforehand in the DFT code, with the same PAW files. A threshold shift is the vacuum step of a blank, which is the same stack with a layer of HfO₂, less this stack's.", "check_against_measurements": "This method missed its check: for six elements, differences between mean shifts were 0.32 V off, where 0.25 was allowed and predicting no change gives 0.44. That supports a large change's direction, and not its size. The other quantities are unchecked. No measured shift was compared for Ge. Measured with Sr alone, in other stacks: the most negative of five caps of unknown dose (Kirsch et al., Applied Physics Letters, 2008), whose shifts were 0.25 to 0.6 V in size (Sivasubramani et al., VLSI Symposium 2007).", "limits": "There is no silicon channel, gate metal or fixed charge, and the layer was put at the interface by hand. The potentials have no explicit long-range electrostatics. PET-MAD's energies favour large dipoles more than r²SCAN's do, so it probably exaggerates differences between layers. The slab's free faces can set its gap. The melt's height is fixed by an assumed volume for each oxide, which the added thickness mostly repeats.", "note": "This is one small glass. Its step scatters from glass to glass by 0.6 to 1.2 V, depending on the layer, so only the mean of many is a prediction. A state's shares are as the DFT code divides it among the atoms, and another division would give other shares.", "zero_of_the_shifts": "The blank only adds HfO₂ to HfO₂, which should shift nothing, yet its vacuum step lies 0.26 ± 0.05 V from that of the stack with no layer, for an unknown cause. So the zero of these shifts is unsure by about that much, and those from the blank were mostly more negative than the measured ones.", "threshold_shift_of_all_cells_V": {"mean": -0.923, "standard_error": 0.083, "cells": 128, "mean_from_the_stack_with_no_layer": -0.659}, "r2SCAN": {"vacuum_step_hafnia_less_silica_eV": -1.84, "slab_gap_eV": 3.393, "highest_filled_state_shares": {"Si": 0.05, "O": 0.95, "Hf": 0.0, "Sr": 0.0, "Ge": 0.0}, "lowest_empty_state_shares": {"Si": 0.0, "O": 0.4, "Hf": 0.6, "Sr": 0.0, "Ge": 0.0}, "threshold_shift_V": 0.592, "largest_force_left_eV_per_angstrom": 0.089, "dopants": {"Ge": {"effective_coordination_number": 3.96, "oxygen_bond_angstrom": 1.767, "share_of_its_oxygens_on_Si": 0.5, "share_of_its_oxygens_on_Hf": 0.25}, "Sr": {"effective_coordination_number": 4.78, "oxygen_bond_angstrom": 2.498, "share_of_its_oxygens_on_Si": 0.33, "share_of_its_oxygens_on_Hf": 0.57}}, "Si_O_Si_bridges": 45, "oxygens_on_one_Si": 7, "O_O_bonds": 0}, "structure_from_the_learned_potentials": {"cell_angstrom": [10.5, 10.5, 29.0], "elements": "Si O O O O O O Si O Si O O Si O Si Si O O O O O O O Si O Si Si Si O Si O O Si O Si O O O Si Si O O O O O O Si Si O O O O O O Si Si O O O O O Si Si O O O O Si O Si O Si Hf O O Hf O O Hf Hf Hf O O Hf O O Hf O O O O O O Hf Hf O O Hf O O O O O O O O Hf O O Hf O O Hf Hf O O Hf O O O O O O Hf O Hf O O O Hf O O O Hf Hf Hf Hf O O O O O Hf Hf Sr O O Sr Sr O O O O Sr O O Ge O Sr Sr O Ge", "tags": "111010101010111010011001010101100011111010010110000111001101001101000001211112221112221121212212111211121112221221221211222121111212212121212222111111111111111111", "positions_angstrom": [[6.661, 9.004, 12.015], [2.232, 0.757, 12.458], [0.227, 0.623, 10.788], [4.388, 4.452, 6.083], [3.343, 9.792, 10.741], [7.135, 4.186, 6.016], [6.842, 2.676, 12.066], [8.097, 5.47, 6.392], [7.488, 4.487, 10.373], [2.338, 1.19, 5.828], [6.289, 1.345, 9.838], [5.652, 2.505, 7.461], [5.381, 7.37, 9.715], [5.746, 8.663, 10.726], [9.673, 5.612, 12.809], [0.326, 8.301, 8.453], [8.22, 8.722, 11.7], [5.387, 7.601, 8.061], [7.51, 8.94, 6.994], [8.823, 4.221, 12.549], [4.234, 5.868, 13.438], [2.685, 3.723, 7.796], [7.8, 0.941, 7.585], [0.089, 2.199, 10.483], [9.202, 10.196, 5.439], [8.098, 3.414, 11.351], [0.176, 9.542, 5.77], [1.613, 4.018, 12.613], [9.549, 5.746, 5.691], [3.227, 0.814, 11.161], [9.557, 6.517, 11.486], [5.148, 8.707, 5.799], [6.307, 1.23, 8.232], [0.181, 9.492, 7.384], [2.773, 8.308, 10.416], [4.982, 6.105, 10.972], [9.576, 8.237, 9.5], [3.736, 7.499, 9.495], [7.292, 5.393, 9.059], [5.132, 10.328, 6.055], [8.997, 2.434, 10.49], [1.743, 5.409, 5.855], [5.978, 4.854, 8.297], [2.763, 4.666, 11.669], [0.517, 6.892, 7.662], [3.062, 1.764, 9.835], [3.656, 6.035, 11.943], [0.481, 6.482, 6.088], [0.49, 7.967, 5.303], [2.345, 2.781, 5.37], [3.814, 0.568, 5.51], [4.534, 1.492, 11.881], [1.504, 8.587, 9.488], [8.86, 6.228, 14.05], [2.765, 4.144, 6.225], [6.256, 7.944, 6.73], [7.001, 6.812, 9.714], [2.684, 7.366, 11.77], [8.501, 5.274, 7.967], [0.693, 3.056, 11.708], [6.557, 0.323, 5.393], [7.849, 10.387, 6.323], [6.093, 1.371, 11.441], [0.301, 8.788, 11.983], [1.267, 0.123, 5.198], [0.767, 2.657, 9.121], [5.297, 0.058, 7.681], [2.272, 2.344, 8.541], [1.971, 1.234, 7.411], [5.749, 4.013, 6.907], [7.004, 6.656, 6.112], [9.566, 8.116, 11.114], [9.953, 2.224, 23.367], [7.161, 5.716, 18.153], [7.175, 3.968, 20.136], [0.641, 5.753, 19.643], [9.855, 4.051, 19.799], [3.555, 3.973, 23.793], [2.112, 7.472, 22.272], [4.703, 5.721, 23.36], [3.085, 3.742, 18.272], [9.738, 0.511, 19.8], [4.19, 9.564, 18.581], [9.951, 5.723, 23.375], [5.953, 5.722, 21.775], [5.995, 0.471, 23.741], [0.394, 2.246, 19.674], [1.887, 7.502, 20.13], [8.803, 7.474, 23.802], [4.198, 1.835, 18.641], [8.806, 0.48, 23.802], [1.806, 0.453, 20.049], [8.804, 3.972, 23.797], [4.702, 9.219, 23.365], [0.413, 9.231, 19.696], [0.702, 9.217, 21.79], [7.12, 2.331, 18.083], [8.532, 4.043, 18.235], [6.267, 8.235, 13.366], [0.746, 3.975, 23.74], [7.154, 7.51, 20.133], [2.514, 0.507, 16.151], [2.21, 5.704, 18.194], [3.23, 9.22, 21.978], [9.875, 7.446, 19.97], [6.997, 9.148, 18.047], [3.114, 7.64, 18.28], [8.482, 2.224, 21.978], [0.746, 0.473, 23.74], [7.368, 7.474, 22.268], [9.607, 2.296, 18.007], [3.554, 7.471, 23.792], [9.954, 9.223, 23.377], [5.947, 5.703, 19.706], [8.481, 9.226, 21.991], [3.227, 5.722, 21.976], [8.411, 0.528, 18.114], [0.709, 2.222, 21.784], [4.709, 4.188, 19.408], [6.736, 0.475, 20.032], [0.701, 5.726, 21.788], [3.233, 2.22, 21.983], [5.996, 3.978, 23.74], [5.875, 2.355, 19.609], [3.555, 0.47, 23.796], [5.814, 9.122, 19.64], [1.652, 2.277, 18.073], [3.57, 3.742, 16.42], [3.964, 7.411, 16.559], [7.369, 0.474, 22.273], [4.694, 7.262, 19.5], [8.48, 5.725, 21.987], [5.994, 7.468, 23.736], [8.469, 7.473, 18.452], [7.366, 3.975, 22.268], [2.766, 0.462, 18.074], [4.702, 2.222, 23.372], [8.861, 0.431, 16.273], [5.956, 2.228, 21.79], [9.762, 5.85, 18.06], [0.745, 7.474, 23.75], [5.956, 9.218, 21.783], [2.117, 3.971, 22.267], [2.118, 0.47, 22.269], [3.661, 1.938, 14.696], [1.858, 3.942, 20.133], [0.51, 6.748, 15.702], [10.393, 2.222, 15.586], [0.095, 9.196, 15.84], [10.459, 0.344, 13.924], [8.344, 7.379, 16.349], [0.698, 5.286, 13.134], [1.658, 9.119, 18.034], [6.554, 5.895, 12.793], [9.551, 9.173, 18.145], [6.648, 0.117, 12.246], [0.591, 10.488, 12.396], [1.993, 3.342, 14.001], [2.681, 5.708, 15.303], [6.088, 8.332, 15.802], [9.015, 4.359, 16.152], [9.429, 6.068, 15.828]]}, "structure_after_r2SCAN": {"cell_angstrom": [10.5, 10.5, 29.0], "elements": "Si O O O O O O Si O Si O O Si O Si Si O O O O O O O Si O Si Si Si O Si O O Si O Si O O O Si Si O O O O O O Si Si O O O O O O Si Si O O O O O Si Si O O O O Si O Si O Si Hf O O Hf O O Hf Hf Hf O O Hf O O Hf O O O O O O Hf Hf O O Hf O O O O O O O O Hf O O Hf O O Hf Hf O O Hf O O O O O O Hf O Hf O O O Hf O O O Hf Hf Hf Hf O O O O O Hf Hf Sr O O Sr Sr O O O O Sr O O Ge O Sr Sr O Ge", "tags": "111010101010111010011001010101100011111010010110000111001101001101000001211112221112221121212212111211121112221221221211222121111212212121212222111111111111111111", "positions_angstrom": [[6.658, 9.044, 11.978], [2.218, 0.794, 12.433], [0.224, 0.652, 10.732], [4.388, 4.452, 6.083], [3.351, 9.817, 10.747], [7.135, 4.186, 6.016], [6.852, 2.696, 12.068], [8.097, 5.47, 6.392], [7.465, 4.507, 10.375], [2.338, 1.19, 5.828], [6.287, 1.365, 9.836], [5.652, 2.505, 7.461], [5.373, 7.381, 9.701], [5.748, 8.681, 10.697], [9.667, 5.677, 12.745], [0.326, 8.301, 8.453], [8.224, 8.815, 11.667], [5.387, 7.601, 8.061], [7.51, 8.94, 6.994], [8.826, 4.27, 12.525], [4.28, 5.835, 13.359], [2.685, 3.723, 7.796], [7.8, 0.941, 7.585], [0.076, 2.229, 10.449], [9.202, 10.196, 5.439], [8.099, 3.439, 11.343], [0.176, 9.542, 5.77], [1.595, 4.071, 12.557], [9.549, 5.746, 5.691], [3.224, 0.841, 11.155], [9.516, 6.568, 11.421], [5.148, 8.707, 5.799], [6.307, 1.23, 8.232], [0.181, 9.492, 7.384], [2.775, 8.337, 10.416], [4.967, 6.106, 10.894], [9.562, 8.28, 9.476], [3.73, 7.542, 9.477], [7.289, 5.406, 9.053], [5.132, 10.328, 6.055], [8.982, 2.46, 10.468], [1.743, 5.409, 5.855], [5.978, 4.854, 8.297], [2.752, 4.683, 11.602], [0.517, 6.892, 7.662], [3.065, 1.78, 9.828], [3.662, 6.033, 11.884], [0.481, 6.482, 6.088], [0.49, 7.967, 5.303], [2.345, 2.781, 5.37], [3.814, 0.568, 5.51], [4.521, 1.557, 11.868], [1.491, 8.588, 9.503], [8.862, 6.333, 13.97], [2.765, 4.144, 6.225], [6.256, 7.944, 6.73], [7.005, 6.825, 9.713], [2.714, 7.386, 11.766], [8.501, 5.274, 7.967], [0.676, 3.082, 11.682], [6.557, 0.323, 5.393], [7.849, 10.387, 6.323], [6.079, 1.411, 11.434], [0.288, 8.826, 11.975], [1.267, 0.123, 5.198], [0.765, 2.686, 9.095], [5.297, 0.058, 7.681], [2.272, 2.344, 8.541], [1.971, 1.234, 7.411], [5.749, 4.013, 6.907], [7.004, 6.656, 6.112], [9.556, 8.174, 11.087], [9.995, 2.465, 23.243], [7.204, 5.951, 18.022], [7.232, 4.204, 20.009], [0.695, 5.982, 19.517], [9.909, 4.286, 19.69], [3.597, 4.214, 23.669], [2.155, 7.713, 22.148], [4.746, 5.962, 23.236], [3.138, 3.963, 18.158], [9.788, 0.744, 19.702], [4.226, 9.792, 18.48], [9.993, 5.964, 23.251], [5.995, 5.963, 21.651], [6.037, 0.712, 23.617], [0.444, 2.477, 19.554], [1.942, 7.749, 20.004], [8.845, 7.716, 23.678], [4.237, 2.067, 18.547], [8.849, 0.721, 23.677], [1.856, 0.691, 19.928], [8.846, 4.213, 23.673], [4.744, 9.46, 23.241], [0.465, 9.468, 19.577], [0.745, 9.458, 21.666], [7.141, 2.575, 17.941], [8.581, 4.264, 18.131], [6.271, 8.253, 13.313], [0.788, 4.216, 23.616], [7.205, 7.743, 20.016], [2.623, 0.744, 16.034], [2.256, 5.93, 18.081], [3.273, 9.461, 21.854], [9.929, 7.678, 19.86], [7.028, 9.348, 17.915], [3.151, 7.881, 18.153], [8.524, 2.466, 21.854], [0.789, 0.715, 23.616], [7.41, 7.715, 22.144], [9.641, 2.518, 17.914], [3.597, 7.713, 23.668], [9.996, 9.464, 23.253], [6.002, 5.935, 19.581], [8.523, 9.467, 21.867], [3.269, 5.963, 21.852], [8.445, 0.761, 18.018], [0.752, 2.464, 21.66], [4.776, 4.423, 19.267], [6.791, 0.706, 19.888], [0.743, 5.968, 21.664], [3.276, 2.462, 21.859], [6.038, 4.22, 23.616], [5.921, 2.595, 19.479], [3.598, 0.711, 23.672], [5.861, 9.345, 19.508], [1.693, 2.511, 17.94], [3.657, 3.983, 16.323], [3.954, 7.63, 16.422], [7.411, 0.716, 22.149], [4.754, 7.484, 19.333], [8.522, 5.966, 21.863], [6.037, 7.709, 23.612], [8.528, 7.704, 18.345], [7.408, 4.216, 22.144], [2.82, 0.694, 17.951], [4.744, 2.463, 23.248], [8.88, 0.654, 16.185], [5.998, 2.469, 21.666], [9.815, 6.08, 17.959], [0.787, 7.715, 23.626], [5.998, 9.459, 21.659], [2.159, 4.212, 22.143], [2.16, 0.712, 22.145], [3.785, 2.193, 14.623], [1.913, 4.169, 20.016], [0.549, 6.937, 15.557], [10.456, 2.399, 15.455], [0.071, 9.362, 15.72], [10.418, 0.478, 13.842], [8.433, 7.596, 16.24], [0.697, 5.363, 13.046], [1.692, 9.36, 17.899], [6.582, 5.946, 12.667], [9.586, 9.411, 18.049], [6.601, 0.149, 12.244], [0.576, 10.542, 12.346], [1.961, 3.433, 13.969], [2.693, 5.901, 15.2], [6.131, 8.412, 15.698], [9.082, 4.554, 16.077], [9.478, 6.254, 15.718]]}, "run_times": ["melt and quench of 2 cells with the learned potential PET-MAD, 64 runs (162 atoms): 2,434 to 6,188 s each on 4 vCPUs (AMD EPYC, Intel Xeon).", "r²SCAN relaxation, 128 runs (162 atoms): 106 to 1,242 s each on 16 vCPUs (AMD EPYC, Intel Xeon).", "HSE06 single point, 4 runs (162 atoms): 413 to 866 s each on 16 vCPUs (AMD EPYC, Intel Xeon)."]}